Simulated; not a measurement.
{"formula": "Mn3W(PO4)6", "space_group": "R3", "property": "Bader charges", "method": {"name": "r²SCAN+U (U = 1.7 eV on Mn and 3 eV on W), with Bader's analysis of the density", "program": "our DFT code", "known_error": "In our tests on over 100 crystals, our DFT code's and VASP's mean charges of an element differed by 0.01 e in the median, and by about 0.3 e at most, in perchlorates, where our DFT code's match a calculation with all the electrons."}, "notes": ["Sites are numbered by element in the order of the structure's list, and are given only where an element's atoms differ by 0.05 e or more.", "A Bader charge is not an oxidation state: in a salt it's usually smaller, and in an alloy it also counts how the atoms share the space.", "Our own script averages the atoms' charges, and gives any maximum of the density on a bond between two like atoms of a non-metal or metalloid to those atoms.", "The values leave out spin–orbit coupling.", "The remaining notes are on the crystal's structure and ground state.", "In our tests on oxides, the gap in r²SCAN with a U missed measured ones by 0.5 eV on average, and was about as often too wide as too narrow.", "r²SCAN+U can choose the wrong magnetic order, or give one to a crystal that really has none."], "caution": "The crystal's structure or ground state is in some doubt; see the notes after the results.", "values": {"mean_charges_e": {"Mn": 2.18, "W": 3.35, "P": 3.9, "O": -1.39}, "charges_of_unlike_sites_e": {"O1": -1.34, "O2": -1.4, "O3": -1.38, "O4": -1.42, "O5": -1.38, "O6": -1.39, "O7": -1.37, "O8": -1.41}, "mean_basin_volumes_Å3": {"Mn": 6.5, "W": 8.4, "P": 2.8, "O": 15.0}}, "structure": {"cell": {"a": 8.169, "c": 21.619}, "sites": [["Mn", "3a", 0, 0, 0], ["Mn", "3a", 0, 0, 0.2124], ["Mn", "3a", 0, 0, 0.5078], ["W", "3a", 0, 0, 0.7193], ["P", "9b", 0.0037, 0.291, 0.6057], ["P", "9b", 0.0099, 0.7302, 0.1107], ["O", "9b", -0.0149, 0.8045, 0.7693], ["O", "9b", 0.0845, 0.2202, 0.2617], ["O", "9b", 0.0854, 0.218, 0.556], ["O", "9b", 0.0125, 0.817, 0.0485], ["O", "9b", 0.1468, 0.4766, 0.3342], ["O", "9b", 0.1999, 0.7469, 0.8292], ["O", "9b", 0.1401, 0.5001, 0.6137], ["O", "9b", 0.2034, 0.7558, 0.1234]], "relaxed_in": "r²SCAN+U (U = 1.7 eV on Mn and 3 eV on W)", "starting_structure": "a calculated one from the Materials Project"}, "ground_state": {"method": "r²SCAN+U", "program": "our DFT code", "energy_above_hull_meV_per_atom": 10, "magnetic_order": "ferrimagnetic"}, "notes_on_the_results": {"notes": ["The basins leave out 3% of the cell, where the density is under 0.001 electrons per bohr³.", "The remaining notes are on the crystal's structure and ground state.", "The crystal's relaxation moved far from the starting structure."]}, "run_times": {"this_property": ["Our DFT code, r²SCAN+U single point with Bader charges (34 atoms, 128 k-points, spin-polarised): 87 s on 16 vCPUs (AMD EPYC)."]}}